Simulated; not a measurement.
{"formula": "HfZrTi", "space_group": "P6_3/mmc", "property": "optical response and colour of a metal", "method": {"name": "r²SCAN", "program": "dft", "known_error": "In our tests on 21 metals, its reflectance near 633 nm missed the measured one by 4 percentage points in the median, but by 19 to 28 in copper, TiN and AuAl₂, and in an earlier test by 38 in VN."}, "notes": ["The spectrum is that of independent particles, without local fields or spin–orbit coupling. The free electrons' damping isn't calculated, but taken as 0.1 eV. The transitions between bands are smeared by 0.1 eV, and their lifetimes, which would smooth peaks and dips, are left out.", "A reflectance is a flat surface's at normal incidence, and the colour is that of its mirror reflection in daylight. They and ε are means over polarisations. The film is free-standing and has that mean ε, and the sunlight is AM1.5G. The sphere is far smaller than the wavelength, and a value for a range is a mean over photon energy. The dip is the lowest clear local minimum from 390 to 750 nm, and its place is only rough.", "These are the figures of the magnetic order that is given, and can change much with that order. The plasma energy and colour can be far off if the moments are false.", "The lowest plasmon is taken as the first energy at which ε₁ rises through zero with an ε₂ under 2, or under 5 if that zero is sharp. The strongest peak of energy loss can lie far higher. Over 8 eV ε₁ often grazes zero, so the plasmon can be many eV wide, and another zero could have counted. Its energy hasn't been tested against measurement."], "caution": "The crystal's structure or ground state is in some doubt; see the notes after the results.", "values": {"unscreened_plasma_energy_of_free_electrons_eV": 3.06, "polarisation_of_plasmon_and_onset": "none, as they are those of the mean ε", "lowest_plasmon_eV": 16.25, "interband_onset_eV": null, "reflectance_percent": {"450 nm": 56, "550 nm": 59, "633 nm": 57, "650 nm": 57}, "permittivity_at_633_nm": {"ε1": 2.8, "ε2": 25}, "dip_in_reflectance": {"wavelength_nm": 420, "reflectance_percent": 55}, "interband_ε2": {"0.5 eV": 82, "0.75 eV": 56, "1 eV": 40, "1.25 eV": 31, "1.5 eV": 28, "2 eV": 26, "3 eV": 18, "5 eV": 8.9}, "colour_CIELAB": {"L*": 81, "a*": -1, "b*": 2, "C*": 2}, "sunlight_absorbed_by_an_opaque_piece_percent": 40, "daylight_through_a_10_nm_film_percent": 17, "width_of_hyperbolic_range_eV": 0.0, "absorption_of_a_small_sphere_in_water_um2_per_um3": {"400 to 700 nm": 12, "700 to 1350 nm": 4.3}, "mean_interband_ε2_from_800_to_2500_nm": 44}, "structure": {"cell": {"a": 4.867, "c": 6.096}, "sites": [["Hf", "2a", 0, 0, 0], ["Zr", "2c", "1/3", "2/3", 0.25], ["Ti", "2d", "1/3", "2/3", 0.75]], "relaxed_in": "r²SCAN", "starting_structure": "a calculated one from the Open Quantum Materials Database"}, "ground_state": {"method": "r²SCAN", "program": "dft", "energy_above_hull_meV_per_atom": 16, "magnetic_order": "antiferromagnetic", "kind_of_order_is_decided_in_this_method": false}, "notes_on_the_results": {"notes": ["The free electrons' plasma energy is 3.06 eV (3.0 across c and 3.1 along c). The mean ε₁ first rises through zero at 0.33 eV, but with an ε₂ of 89 that is too damped to count as a plasmon. The lowest zero that is sharp, or has little loss, is the plasmon at 16.25 eV. By axis, the lowest plasmons are: none under 8 eV (a zero at 0.28 eV is too damped) across c and 7.85 eV (a zero at 0.87 eV is too damped) along c.", "Up to 8 eV, the mean ε₂ of the transitions between bands has a local peak of 82 at 0.5 eV. It is already over 1 at 0.3 eV, the lowest energy that is looked at, so no onset is given. A clear window, in which it stays under 1 just above the plasmon, is looked for only where the plasmon lies under 5 eV.", "At 633 nm, by axis, ε is −1.7 + 26i across c and 12 + 24i along c. Depending on the polarisation, it reflects 59% across c and 52% along c, a contrast of 7 points.", "The absorption of a small sphere of it in water has no strong, clear peak between 0.5 and 5 eV, but rises to 60 μm² per μm³ by 5 eV. The sphere's plasmon needs ε₁ near −3.5 and a small ε₂.", "From 0.88 eV to 2.66 eV, ε₁ is negative for one polarisation and positive for another, and that is the widest of several such stretches. But to count as hyperbolic it has to be larger in size than ε₂ in both, and no such range is 0.05 eV wide. Within that stretch it comes nearest at 1.16 eV, where ε is −5.3 + 42i across c and 9.1 + 18i along c.", "The remaining notes are on the crystal's structure and ground state.", "The magnetic order is undecided, since the lowest states are too close to rank with confidence. Only some starts reach its moments, and DFT often gives such a metal moments that the real one lacks, so this one's may not be real."]}, "run_times": {"this_property": ["r²SCAN single point with independent-particle optics (6 atoms, 800 k-points, 67 empty bands, k·p interpolation between the k-points, spin-polarised): 36 min on 4 vCPUs (AMD EPYC)."]}}